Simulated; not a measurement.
{"material": "amorphous Si₆₂B₃₂P₆ oxide", "family": "silicate glasses and oxynitrides", "design": {"base": "Si", "second": "B", "second_percent": 32, "third": "P", "third_percent": 6, "fourth": null, "fourth_percent": 0, "nitrogen": 0}, "nominal_atomic_percent": {"B": 11.15, "O": 65.16, "P": 2.09, "Si": 21.6}, "method": "One cell of this glass, which learned potentials quenched from the melt and DFT then relaxed. One cell's values scatter about the glass's. Springs kept the hot anions from pairing. So fast a quench leaves more disorder than a real glass has, and the composition may really crystallise or unmix. VASP then calculated the cells in r²SCAN+rVV10 at one k-point, without spin. A cell counts as relaxed if no force is over 0.15 eV/Å. A learned potential proposes how the ions follow a strain or a field, and directions in which it slides are pinned. That can leave one cell's modulus a fifth too high. The moduli are Voigt's averages, an upper bound. Neighbours are counted within 1.32 times the cation's usual distance to its three nearest anions, and their means are over the cations. The mean bond length averages each kind of bond's median. The formation energy is from the elements' crystals and molecules, whose runs had their own cutoff and k-meshes, with no correction. The electrons' responses are plain r²SCAN's. The spectrum is of independent electrons on a finer mesh, with the empty bands raised by HSE06's shift. Tauc's line is fitted where α is 30,000 to 200,000 per cm, and no gap is given where it ends well below the cells' lowest transitions. The index is at 633 nm, from ε∞ in a finite field, with that spectrum's dispersion.", "check_against_measurements": {"summary": "Against measurements on dense films and bulk glasses of oxides and oxynitrides, this method's mean error, and its root-mean-square error in a change, were: density 1% low and 5% (45 cases); Young's modulus 18% low and 21% (29 cases); index 1% high and 3% (34 cases); dielectric constant κ 3% low and 37% (76 cases); Tauc gap 13% low and 23% (31 cases, and 1 with no value). Over amorphous materials of all sorts, they were 1% high and 2% for 50 bond lengths, and 1% high and 13% for 53 coordination numbers. No formation energy or thermal conductivity was compared.", "properties": {"density": {"bar": "met", "least_change_taken_as_resolved": "12%"}, "Young's modulus": {"bar": "missed, with an error in a change of 21% (23% among films), against a bar of 11% and 64% for predicting no change", "least_change_taken_as_resolved": "26%"}, "refractive index": {"bar": "missed, with an error in a change of 4.1% among films, against a bar of 3.5% and 19% for predicting no change", "least_change_taken_as_resolved": "7%"}, "dielectric constant κ": {"bar": "missed, with an error in a change of 37% (45% among films), against a bar of 15% and 90% for predicting no change", "least_change_taken_as_resolved": "57%"}, "Tauc gap": {"bar": "missed, with an error in a change of 23%, against a bar of 9% and 39% for predicting no change", "least_change_taken_as_resolved": "26%"}, "mean bond length": {"bar": "missed, with an error in a change of 2.7% among films, against a bar of 2% and 22% for predicting no change", "least_change_taken_as_resolved": "4%"}, "mean coordination number": {"bar": "missed, with an error in a change of 13% (15% among films), against a bar of 10% and 69% for predicting no change", "least_change_taken_as_resolved": "17%"}}}, "atoms_in_the_cell": {"B": 12, "O": 67, "P": 2, "Si": 22}, "density_g_per_cm3": 1.974, "youngs_modulus_gpa": 39.965, "mean_coordination": 3.667, "mean_bond_length_angstrom": 1.546, "formation_energy_ev_per_atom": -2.775, "static_dielectric_constant": 3.406, "refractive_index": 1.432, "tauc_gap_ev": 8.197, "bulk_modulus_gpa": 29.221, "shear_modulus_gpa": 15.709, "electronic_dielectric_constant": 2.031, "hse06_gap_between_levels_at_gamma_ev": 6.964, "failures": [], "structure_from_the_learned_potential": {"cubic_cell_side_angstrom": 11.496, "positions_angstrom": {"B": [[2.511, 9.643, 3.3], [2.386, 3.708, 10.978], [5.762, 1.554, 9.993], [7.078, 6.589, 3.908], [7.421, 7.843, 8.332], [10.432, 8.935, 2.206], [5.027, 1.275, 5.3], [7.714, 3.611, 2.673], [4.074, 2.146, 10.149], [11.199, 9.875, 4.413], [2.693, 5.729, 9.568], [5.55, 2.987, 3.594]], "O": [[9.011, 3.889, 2.949], [7.997, 7.915, 0.101], [6.799, 5.685, 10.936], [8.581, 8.496, 8.591], [2.228, 6.086, 8.359], [1.835, 1.606, 4.702], [2.743, 7.566, 0.555], [9.506, 1.187, 10.606], [11.323, 9.485, 5.714], [9.13, 5.548, 0.593], [3.907, 1.124, 6.089], [0.068, 1.564, 9.03], [3.321, 6.77, 6.0], [10.763, 1.034, 6.528], [5.241, 8.296, 4.976], [8.828, 2.726, 5.909], [3.905, 6.52, 3.494], [8.754, 0.311, 4.935], [3.294, 10.075, 0.253], [4.619, 1.191, 9.282], [5.217, 2.465, 10.914], [7.169, 3.975, 1.48], [6.92, 2.938, 3.557], [10.562, 10.055, 1.426], [7.256, 5.729, 4.955], [10.173, 9.798, 10.264], [8.209, 3.494, 10.683], [1.859, 9.14, 2.177], [10.183, 7.234, 10.387], [2.234, 3.475, 0.821], [1.202, 1.371, 2.187], [6.22, 0.781, 5.734], [0.956, 9.043, 11.388], [5.343, 7.773, 0.125], [7.043, 1.224, 9.797], [11.075, 8.451, 8.175], [6.639, 10.418, 3.812], [4.812, 4.035, 3.164], [6.373, 6.207, 2.808], [7.937, 4.741, 7.304], [1.792, 1.613, 7.167], [4.863, 1.941, 4.131], [10.162, 7.723, 1.618], [0.191, 11.088, 3.98], [3.851, 6.271, 10.064], [0.336, 0.066, 11.18], [0.734, 10.793, 7.825], [10.871, 4.751, 4.618], [10.591, 8.993, 3.559], [1.855, 8.477, 7.133], [7.302, 9.798, 5.985], [10.531, 4.282, 7.189], [2.0, 4.87, 10.387], [0.018, 2.567, 0.043], [9.555, 6.45, 6.129], [4.361, 5.57, 1.124], [7.581, 7.868, 3.995], [2.686, 10.986, 3.427], [0.704, 6.246, 6.295], [2.815, 8.784, 4.295], [2.871, 2.711, 10.151], [7.191, 7.247, 7.122], [0.094, 3.754, 2.362], [6.495, 7.726, 9.315], [10.556, 2.12, 4.109], [2.942, 3.518, 5.968], [8.902, 2.517, 8.447]], "P": [[2.326, 9.071, 0.666], [2.651, 2.093, 5.958]], "Si": [[7.821, 4.675, 0.18], [11.114, 1.361, 10.56], [9.059, 3.572, 7.265], [11.218, 10.118, 11.445], [6.656, 9.004, 4.685], [3.82, 7.576, 4.704], [6.684, 7.312, 10.863], [10.841, 5.446, 6.07], [4.081, 6.771, 0.09], [9.743, 1.51, 5.368], [0.903, 2.759, 1.395], [8.391, 2.112, 9.912], [4.879, 5.548, 2.652], [7.268, 11.216, 5.129], [9.407, 7.112, 0.325], [0.434, 0.869, 7.63], [9.99, 8.476, 9.346], [10.491, 3.645, 3.528], [2.035, 6.866, 6.969], [1.442, 0.535, 3.545], [7.995, 6.074, 6.371], [0.491, 9.333, 7.18]]}}, "structure_relaxed_by_dft": {"cubic_cell_side_angstrom": 11.654, "positions_angstrom": {"B": [[2.492, 9.587, 3.077], [2.273, 3.623, 11.099], [5.934, 1.854, 9.88], [7.117, 7.078, 3.858], [7.744, 7.815, 8.436], [10.709, 8.96, 2.223], [5.051, 1.596, 5.564], [7.87, 3.888, 3.151], [4.212, 2.245, 10.257], [11.373, 9.892, 4.507], [2.722, 5.535, 9.634], [5.632, 3.465, 3.999]], "O": [[9.148, 4.142, 3.524], [8.095, 7.706, 0.076], [7.019, 5.374, 11.242], [8.581, 8.727, 9.016], [2.383, 6.189, 8.497], [1.994, 1.349, 4.538], [2.895, 7.615, 11.566], [9.672, 1.137, 10.269], [11.445, 9.492, 5.815], [9.399, 5.484, 0.681], [3.91, 1.073, 6.129], [0.293, 1.515, 9.07], [3.355, 7.122, 6.151], [10.756, 0.908, 6.742], [5.161, 8.717, 5.064], [8.94, 2.714, 6.408], [3.955, 6.826, 3.634], [8.733, 0.512, 5.059], [3.514, 10.111, 0.114], [4.757, 1.401, 9.269], [5.397, 2.669, 10.899], [7.427, 4.158, 1.896], [6.994, 3.334, 4.042], [10.984, 10.083, 1.476], [7.427, 6.194, 4.853], [10.416, 9.764, 10.503], [8.441, 3.132, 11.438], [2.383, 8.751, 1.979], [10.309, 7.209, 10.544], [1.949, 3.486, 0.773], [0.919, 1.325, 2.173], [6.271, 1.108, 5.915], [1.135, 9.188, 11.494], [5.513, 7.564, 11.346], [7.216, 1.64, 9.559], [10.972, 8.326, 8.232], [6.519, 10.917, 3.969], [4.98, 4.442, 3.336], [6.387, 6.67, 2.776], [8.146, 5.054, 7.141], [1.711, 0.779, 6.929], [4.843, 2.584, 4.667], [10.28, 7.809, 1.6], [0.094, 11.174, 4.142], [3.966, 5.74, 10.212], [0.288, 0.019, 11.242], [0.285, 10.702, 8.137], [11.414, 4.79, 4.645], [10.908, 8.975, 3.581], [1.726, 8.587, 7.441], [7.226, 10.188, 6.098], [10.729, 4.506, 7.197], [1.883, 4.693, 10.324], [11.476, 2.47, 11.602], [9.872, 6.563, 5.85], [4.347, 5.82, 1.236], [7.494, 8.395, 3.988], [2.335, 10.922, 2.914], [0.825, 6.38, 6.397], [2.695, 9.021, 4.305], [2.953, 2.606, 10.467], [7.728, 7.614, 7.081], [11.44, 3.635, 2.318], [6.979, 7.053, 9.262], [10.671, 2.23, 4.444], [2.354, 3.155, 6.279], [9.122, 3.381, 8.958]], "P": [[2.578, 9.05, 0.429], [2.481, 1.738, 5.977]], "Si": [[8.084, 4.534, 0.475], [11.265, 1.292, 10.526], [9.24, 3.903, 7.451], [11.509, 10.186, 11.596], [6.558, 9.46, 4.769], [3.781, 7.905, 4.81], [6.926, 6.959, 10.883], [11.158, 5.57, 6.034], [4.205, 6.652, 11.52], [9.793, 1.582, 5.647], [0.645, 2.698, 1.338], [8.598, 2.326, 10.06], [4.933, 5.918, 2.733], [7.23, 11.635, 5.293], [9.573, 7.06, 0.348], [0.325, 0.605, 7.735], [10.079, 8.5, 9.561], [10.679, 3.7, 3.728], [2.09, 7.027, 7.157], [1.284, 0.383, 3.437], [8.302, 6.378, 6.219], [0.276, 9.29, 7.348]]}}, "run_times": ["melt and quench on the learned potential PET-MAD-S 1.6 (with VASP's single points, to correct its pressure), 6 runs (98 to 103 atoms): 6,481 to 7,931 s each on 4 vCPUs (AMD EPYC).", "r²SCAN+rVV10 relaxation in VASP, 6 runs (98 to 103 atoms): 287 to 2,444 s each on 16 vCPUs (AMD EPYC).", "r²SCAN response to a field in VASP, 4 runs (98 to 103 atoms): 768 to 1,969 s each on 16 vCPUs (AMD EPYC, Intel Xeon).", "r²SCAN+rVV10 force constants in VASP, 4 runs (98 to 103 atoms): 350 to 685 s each on 16 vCPUs (AMD EPYC, Intel Xeon).", "r²SCAN+rVV10 elastic constants in VASP, 5 runs (98 to 103 atoms): 951 to 1,725 s each on 16 vCPUs (AMD EPYC).", "HSE06 levels in VASP, 4 runs (98 to 103 atoms): 95 to 228 s each on 16 vCPUs (AMD EPYC).", "r²SCAN optical spectrum in VASP, 4 runs (98 to 103 atoms): 374 to 1,062 s each on 16 vCPUs (AMD EPYC, Intel Xeon).", "r²SCAN response to a field in VASP (again, by damped steps, as the Born charges had missed their sum rule), 3 runs (98 to 103 atoms): 2,146 to 3,278 s each on 16 vCPUs (AMD EPYC).", "r²SCAN+rVV10 elastic constants in VASP, with no result: 1,152 s on 16 vCPUs (AMD EPYC)."]}